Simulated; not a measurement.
{"formula": "Ba6BiB3S12", "space_group": "P2_1/c", "property": "the gap, split-off energies, and Rashba and valley splittings of an insulator", "method": {"name": "a study of the band edges with spin–orbit coupling, starting from the crystal as relaxed in r²SCAN+rVV10", "program": "dft", "settings": {"functional": "r2SCAN"}, "run_in": "r²SCAN with spin–orbit coupling", "as_run": ["The DFT code calculated the crystal again in r²SCAN with spin–orbit coupling, self-consistently and with no atom moved."], "in_general": "The DFT code finds the band edges self-consistently with spin–orbit coupling, on the ground state's structure. A Rashba or other linear coefficient is half the slope at which the spins' branches part, from where time reversal joins them. In r²SCAN, split-off energies lie typically 5% under the measurements in Carrier and Wei (arXiv:cond-mat/0403409). One giant Rashba splitting matches Sakano's photoemission (arXiv:1205.3005). The gaps are too narrow. The DFT code gives the levels and spins. Our own scripts take their differences and slopes, and take the crystal field out of a split-off energy by Hopfield's model."}, "notes": ["The DFT code calculated the crystal again in r²SCAN with spin–orbit coupling, self-consistently and with no atom moved.", "The crystal has an inversion, which with time reversal keeps every level twofold, so no band's spins are split."], "values": {"band_gap_with_spin–orbit_coupling_in_r²SCAN_in_eV": 2.55, "split-off_energy_of_the_valence_edge_in_r²SCAN_in_eV": null, "spin_splitting_at_the_valence_edge_in_r²SCAN_in_meV": 0, "linear_coefficient_of_the_valence_edge's_spin_splitting_in_r²SCAN_in_eV_Å": 0, "share_of_Rashba's_pattern_in_the_valence_edge's_spins_in_r²SCAN_in_%": 0, "share_of_the_valence_edge's_spins_on_one_axis_in_r²SCAN_in_%": null, "overall_share_of_the_valence_edge's_spins_on_one_axis_in_r²SCAN_in_%": null, "split-off_energy_of_the_conduction_edge_in_r²SCAN_in_eV": null, "spin_splitting_at_the_conduction_edge_in_r²SCAN_in_meV": 0, "linear_coefficient_of_the_conduction_edge's_spin_splitting_in_r²SCAN_in_eV_Å": 0, "share_of_Rashba's_pattern_in_the_conduction_edge's_spins_in_r²SCAN_in_%": 0, "share_of_the_conduction_edge's_spins_on_one_axis_in_r²SCAN_in_%": null, "overall_share_of_the_conduction_edge's_spins_on_one_axis_in_r²SCAN_in_%": null, "valley_splitting_of_the_valence_edge_in_r²SCAN_in_meV": 0}, "structure": {"cell": {"a": 12.902, "b": 21.126, "c": 8.367, "beta": 101.57}, "sites": [["Ba", "4e", 0.0115, 0.158, 0.3689], ["Ba", "4e", 0.109, 0.6324, 0.6601], ["Ba", "4e", 0.2638, 0.0822, 0.0638], ["Ba", "4e", 0.2694, 0.0125, 0.5518], ["Ba", "4e", 0.3678, 0.638, 0.4065], ["Ba", "4e", 0.4849, 0.6665, 0.9723], ["Bi", "4e", 0.2604, 0.2451, 0.7392], ["B", "4e", 0.0573, 0.0061, 0.7694], ["B", "4e", 0.2365, 0.7203, 0.0293], ["B", "4e", 0.4711, 0.5316, 0.7339], ["S", "4e", 0.0783, 0.0185, 0.2401], ["S", "4e", 0.0931, 0.0853, 0.7101], ["S", "4e", 0.1104, 0.205, 0.0253], ["S", "4e", 0.1335, 0.7379, 0.3938], ["S", "4e", 0.1653, 0.5477, 0.3485], ["S", "4e", 0.2296, 0.6346, 0.0339], ["S", "4e", 0.2631, 0.1533, 0.4225], ["S", "4e", 0.3365, 0.5571, 0.732], ["S", "4e", 0.3462, 0.7401, 0.6617], ["S", "4e", 0.4093, 0.2061, 0.1149], ["S", "4e", 0.4342, 0.0886, 0.8154], ["S", "4e", 0.4943, 0.5493, 0.206]], "relaxed_in": "r²SCAN+rVV10", "starting_structure": "a measured one from the Crystallography Open Database"}, "notes_on_the_results": {"notes": ["Band gap with the coupling: 2.55 eV, indirect, from a point near k = (0.08, 0, −0.21) to a point near k = (0.21, 0, −0.04), against 2.89 eV without it. At the conduction edge's k-point the direct gap is only 29 meV wider. Here k is in the reciprocal axes of the conventional cell.", "Without the coupling, neither edge is a threefold level that lies clear of the other bands, so no split-off energy is given."]}, "run_times": {"this_calculation": ["r²SCAN single point, 2 runs (88 atoms): 19 s (6 k-points) and 97 s (24 k-points) on 16 vCPUs.", "r²SCAN single point with band energies, 3 runs (88 atoms, 6 k-points): from 94 s (bands at 34 k-points) to 2.9 min (bands at 48 k-points) on 16 vCPUs, summing to 6.6 min.", "r²SCAN+SOC single point with band energies (88 atoms, 6 k-points, with a search for the band edges over many further k-points): 8.6 min on 16 vCPUs (Intel Xeon).", "Together these used 4.6 vCPU-hours."]}}